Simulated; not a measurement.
{"formula": "Au6ZnAl2", "space_group": "Fmmm", "property": "optical response and colour of a metal", "method": {"name": "r²SCAN", "program": "dft", "known_error": "In our tests on 21 metals, its reflectance near 633 nm missed the measured one by 4 percentage points in the median, but by 19 to 28 in copper, TiN and AuAl₂, and in an earlier test by 38 in VN."}, "notes": ["The spectrum is that of independent particles, without local fields or spin–orbit coupling. The free electrons' damping isn't calculated, but taken as 0.1 eV. The transitions between bands are smeared by 0.1 eV, and their lifetimes, which would smooth peaks and dips, are left out.", "A reflectance is a flat surface's at normal incidence, and the colour is that of its mirror reflection in daylight. They and ε are means over polarisations. The film is free-standing and has that mean ε, and the sunlight is AM1.5G. The sphere is far smaller than the wavelength, and a value for a range is a mean over photon energy.", "r²SCAN puts the filled d bands of Au too high, so any transitions from them begin too low, in a true metal by some tenths of an eV.", "The lowest plasmon is taken as the first energy at which ε₁ rises through zero with an ε₂ under 2, or under 5 if that zero is sharp."], "caution": "The crystal's structure or ground state is in some doubt; see the notes after the results.", "values": {"unscreened_plasma_energy_of_free_electrons_eV": 8.19, "polarisation_of_plasmon_and_onset": "none, as they are those of the mean ε", "lowest_plasmon_eV": null, "interband_onset_eV": null, "reflectance_percent": {"450 nm": 66, "550 nm": 73, "633 nm": 80, "650 nm": 80}, "permittivity_at_633_nm": {"ε1": -19, "ε2": 13}, "interband_ε2": {"0.5 eV": 29, "0.75 eV": 38, "1 eV": 32, "1.25 eV": 25, "1.5 eV": 21, "2 eV": 12, "3 eV": 7.8, "5 eV": 4.5}, "plasmonic_quality_−ε1/ε2_at_633_nm": 1.5, "colour_CIELAB": {"L*": 89, "a*": 2, "b*": 6, "C*": 6}, "sunlight_absorbed_by_an_opaque_piece_percent": 21, "daylight_through_a_10_nm_film_percent": 29, "width_of_hyperbolic_range_eV": 0.0, "absorption_of_a_small_sphere_in_water_um2_per_um3": {"400 to 700 nm": 17, "700 to 1350 nm": 2.3}, "mean_interband_ε2_from_800_to_2500_nm": 29}, "structure": {"cell": {"a": 4.239, "b": 10.958, "c": 12.729}, "sites": [["Au", "8h", 0, 0.3452, 0], ["Au", "16m", 0, 0.1498, 0.1687], ["Zn", "4a", 0, 0, 0], ["Al", "8i", 0, 0, 0.3368]], "relaxed_in": "r²SCAN", "starting_structure": "a calculated one from the Alexandria database"}, "ground_state": {"method": "r²SCAN", "program": "dft", "energy_above_hull_meV_per_atom": 27, "magnetic_order": "none"}, "notes_on_the_results": {"notes": ["The free electrons' plasma energy is 8.19 eV (8.1 along a, 8.3 along b and 8.1 along c). The mean ε₁ first rises through zero at 6.09 eV, but with an ε₂ of 4.2 that is too damped to count as a plasmon. With such a loss a zero counts only if its width is under a fifth of its energy, and this one's width is more than that energy. The mean ε has no plasmon up to 21 eV.", "The mean ε₂ of the transitions between bands is already over 1 at 0.3 eV, the lowest energy that is looked at, so no onset is given.", "The absorption of a small sphere of it in water has no strong, clear peak between 0.5 and 5 eV, but rises to 86 μm² per μm³ by 5 eV. The sphere's plasmon needs ε₁ near −3.5 and a small ε₂.", "From 7.37 eV to 8 eV, the highest that is looked at, ε₁ is negative for one polarisation and positive for another, and that is the widest of several such stretches. But to count as hyperbolic it has to be larger in size than ε₂ in both, and no such range is 0.05 eV wide. Within that stretch it comes nearest at 7.53 eV, where ε is 0.20 + 4.1i along a, −0.20 + 4.0i along b and 0.15 + 4.1i along c.", "The remaining notes are on the crystal's structure and ground state.", "The crystal's relaxation began in space group P-1 with 9 atoms in the primitive cell, and ended within 0.03 Å of the higher symmetry of space group Fmmm.", "Started from a learned potential's guess instead, DFT relaxes the crystal into another form, with space group P-1 and 16.48 Å³ per atom, which is 14 meV per atom lower, and which the energy above the hull doesn't count."]}, "run_times": {"this_property": ["r²SCAN single point with independent-particle optics (9 atoms, 450 k-points, 113 bands, k·p interpolation between the k-points): 94 s on 16 vCPUs (AMD EPYC)."]}}